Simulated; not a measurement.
{"formula": "AgInSeS", "space_group": "Cc", "property": "point defect", "of": {"defect": "N on S's site"}, "method": {"name": "r²SCAN+rVV10 supercell at one k-point, searched from several starting structures in PBEsol, corrected for its size, and set against HSE06's band edges", "program": "VASP 6.6.1, with our DFT code for the band edges and the permittivity, and pydefect 0.10.1 for the correction", "known_error": "Twenty-four acceptors' levels were 0.26 eV from measured ones on average, and mostly too deep; formation energies were 0.5 eV off for Schottky and Frenkel pairs, nearly all in halides, and a like calculation of neutral oxygen vacancies was 0.8 eV off."}, "notes": ["Charges from +1 to −1 were calculated, in a supercell of 48 atoms whose images lie 11.1 Å apart. There, at one mean-value k-point, away from Γ, VASP relaxed seven defect structures with PBEsol, and then, with r²SCAN+rVV10, the best at each charge that the defect held. A relaxation stops, often at its first step in the second functional, once it is predicted to gain under 4 meV more in the first or 8 meV in the second, and that gain is counted. One that runs out of steps may have up to 50 meV left. The size correction (after Kumagai and Oba) uses a static permittivity of 10.2 to 11.0 by axis.", "N₂ is taken as no richer than at 1000 K and 1 bar, and all else is at 0 K.", "The remaining notes are on the crystal's structure and ground state.", "r²SCAN+rVV10 puts Cu's and Ag's filled d levels too high, so such a compound's gap is typically 0.6 to 1.1 eV too narrow, and can close."], "caution": "Some of these results are doubtful; see the notes after them.", "values": {"host_band_gap_eV": 1.22, "stable_charges": [0, -1], "transition_levels": [{"charges": "0/-1", "above_valence_band_eV": 0.54, "below_conduction_band_eV": 0.69}], "formation_energy_with_fermi_level_at_valence_band_top_eV": {"+1": 4.27, "0": 3.53, "-1": 4.07}, "formation_energy_with_fermi_level_in_mid_gap_eV": 3.45, "growth_for_these_energies": {"favours_the_defect": "most", "chemical_potentials_from_elements_at_0_K_eV": {"N": -1.03, "S": -0.5}, "in_equilibrium_with": ["elemental Ag", "N₂ gas at 1000 K and 1 bar", "solid AgIn₅S₈ from the Materials Project", "solid AgInSe₂ from the Materials Project"]}, "unpaired_electrons": {"0": 1, "-1": 0}}, "structure": {"cell": {"a": 8.453, "b": 8.481, "c": 7.111, "beta": 126.01}, "sites": [["Ag", "4a", 0, 0.1519, 0], ["In", "4a", 0.0113, 0.3753, 0.504], ["Se", "4a", 0.1328, 0.1187, 0.746], ["S", "4a", 0.1329, 0.3884, 0.2602]], "relaxed_in": "r²SCAN+rVV10", "starting_structure": "a calculated one from the Open Quantum Materials Database"}, "ground_state": {"method": "r²SCAN+rVV10", "program": "our DFT code", "energy_above_hull_meV_per_atom": 5, "magnetic_order": "none"}, "notes_on_the_results": {"notes": ["Aligned by the mean electrostatic potential, HSE06's valence-band top lies 0.39 eV below r²SCAN+rVV10's, and its conduction-band bottom 0.23 eV above r²SCAN+rVV10's, whose gap is 0.60 eV with the supercell's settings. Unless it is said below, a deep level stays put while those edges move, so its depth changes by that edge's shift.", "At a charge of −1, it has 2 In at 2.08 Å and 2 Ag at 2.20 Å, where S had 2 In at 2.49 Å and 2 Ag at 2.50 to 2.54 Å. At a charge of 0, with one unpaired electron and 34% of the atoms' spin on one N, it has 2 In at 2.12 Å and 2 Ag at 2.19 Å, where S had 2 In at 2.49 Å and 2 Ag at 2.50 to 2.54 Å.", "These energies put the crystal 5 meV per atom above its competing phases of other formulas, which is within the functional's error, so it is taken as level with them, which narrows the chemical potentials' range or fixes them.", "The following capture's numbers are only for information, and aren't settled, since its level may in truth be shallow. At a charge of 0 the defect can capture an electron from the conduction-band bottom, which frees 0.69 eV. The atoms then move, by 4.0 amu^½ Å in mass-weighted distance, and give 0.17 eV to phonons, so the emission peaks at 0.52 eV. Of that relaxation, 0.07 eV is the correction for the cell's size, mostly for the ions' polarisation beyond it. The motion and its forces are only those within the cell. By the forces that set off that motion, the phonons' mean energy is 30 meV, and so the Huang–Rhys factor is 5.6. That makes the band 0.17 eV wide at half its height in the cold, and 0.23 eV at 300 K. The two states' parabolas cross 0.40 eV up, which is the classical barrier to capture without light. Any error in HSE06's gap passes into these energies.", "These further numbers aren't settled. At a charge of 0 the search for a trapped hole found one that is bound by 0.46 eV, but only 24% of it lies on its leading atom. The distortion that traps the hole costs 0.16 eV, so that its light would peak at 0.60 eV.", "At a charge of +1, where it isn't stable, the last carriers may be the band's own, which only so small a cell holds near the defect. The depth of the level (0/−1) is nearly all the valence-band top's move to HSE06's and the size correction, so it may in truth be shallow. Only the nearest neighbours are listed, so longer bonds may be left out."]}, "run_times": {"this_property": ["Our DFT code, r²SCAN single point, 2 runs (8 atoms): 11 s (48 k-points) and 23 s (200 k-points) on 4 vCPUs (AMD EPYC).", "Our DFT code, r²SCAN single point with band energies (8 atoms, 120 k-points, bands at 172 k-points): 20 s on 16 vCPUs (AMD EPYC).", "Our DFT code, r²SCAN single point with band energies, 2 runs (8 atoms): 12 s (100 k-points, bands at 4 k-points) and 19 s (120 k-points, bands at 5 k-points) on 4 vCPUs (AMD EPYC).", "Our DFT code, HSE06 single point with band energies (8 atoms, 75 k-points, bands at 1 k-point): 78 s on 16 vCPUs (AMD EPYC).", "Our DFT code, r²SCAN DFPT Γ-point phonons, permittivity and Born charges with their ground state (8 atoms, 200 k-points, further k-points of its own for the field's response): 2.6 min on 16 vCPUs (AMD EPYC).", "pydefect, finite-size charge corrections, 12 runs: 2 to 3 s each on 4 vCPUs, summing to 28 s.", "Its runs, timed or not, include those on the perfect crystal, and any on an element, but not those behind its hull of competing phases."]}}